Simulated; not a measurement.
{"property": "how strain changes a point defect's energies", "host": "fcc Ag", "formula": "Ag", "defect": "Ti on a site of Ag", "symbol": "Ti_Ag", "method": "Plane-wave PAW DFT, in a supercell of 108 sites with 6×6×6 k-points, Methfessel–Paxton smearing of 0.2 eV and the defect's own symmetry, at 0 K and without vibrations, dispersion or spin–orbit coupling. It started on that site and was rattled and relaxed, and no other site was searched. PBEsol relaxed the atoms to 0.005 eV/Å without strain, and to 0.01 at each strain of the series. r²SCAN and RPBE each moved the atoms again, without strain. Each method has its own lattice and elastic constants, and its cutoff's middle is 390 eV in PBEsol, 450 eV in r²SCAN and 390 eV in RPBE. Each relaxed cell was searched for lower electronic states of that symmetry. A strained one starts from the unstrained structure and magnetic order, so another form may come lower under strain. Dipoles come from the stress less the perfect supercell's, averaged over the defect's own symmetry.", "known_error": "On about 4×4×4 k-points the main method (PBEsol, or RPBE in Fe, Co and Ni) missed 63 measured volumes of solutes and vacancies in elemental metals by just over 25% of their mean size on average, with every clear sign right, which narrowly fails a mark that was set beforehand. It was worst in iron and for both vacancies that were checked, whose contractions came out about twice the measured ones. No compound was checked. The series' departures from straight lines depend on the k-mesh, and are unsure.", "definitions": "Strain and stress are positive in tension. The conventional cell's a lies along x and its b in the plane of x and y, and tensors are listed as xx, yy, zz, yz, xz and xy. The elastic dipole is minus the formation energy's slope in the strain, with the atoms' chemical potentials fixed. The relaxation volume is that energy's slope in the pressure, where 1 Å³ is 6.24 meV/GPa. It's the crystal's change of volume at a fixed number of sites. An atom's listed neighbours are only its nearest, and may leave out bonds that are over about a tenth longer. Under biaxial strain the crystal is a film on the named plane with a free face, and under uniaxial stress a bar along the named direction with free sides, both by linear elasticity.", "notes": ["In this host even 6×6×6 k-points leave a solute's relaxation volume somewhat uncertain. "], "host_crystal": {"space_group": "Fm-3m", "a_b_c_Å": {"PBEsol": [4.054, 4.054, 4.054], "r²SCAN": [4.105, 4.105, 4.105], "RPBE": [4.211, 4.211, 4.211]}, "volume_per_atom_Å3": {"PBEsol": 16.65, "r²SCAN": 17.29, "RPBE": 18.67}, "bulk_modulus_GPa": {"PBEsol": 119, "r²SCAN": 103, "RPBE": 74}, "elastic_constants_in_PBEsol_GPa": {"C11": 144, "C12": 106, "C44": 53}}, "structure_in_PBEsol": {"point_group_within_0.04_Å": "m-3m", "in_words": "One Ti has 12 Ag at 2.85 Å, and lies on a site of Ag, which in the perfect crystal has 12 neighbours at a mean 2.87 Å. The largest moments, in μB, are 0.71 on Ti.", "nearest_atoms_Å": ["Ti 0.00 0.00 0.00", "Ag 0.00 -2.02 2.02", "Ag -2.02 2.02 0.00", "Ag -2.02 0.00 2.02", "Ag 0.00 2.02 2.02", "Ag 2.02 -2.02 0.00", "Ag -2.02 0.00 -2.02", "Ag 0.00 2.02 -2.02", "Ag 2.02 2.02 0.00", "Ag 2.02 0.00 -2.02", "Ag -2.02 -2.02 0.00", "Ag 2.02 0.00 2.02", "Ag 0.00 -2.02 -2.02"]}, "change_in_the_cell's_moment_μB": {"PBEsol": 1.0, "r²SCAN": 1.9, "RPBE": 1.8}, "guest's_moment_μB": {"PBEsol": 0.7, "r²SCAN": 1.4, "RPBE": 1.3}, "Bader_charges_and_volumes_in_PBEsol": "Ti +1.30 e and 11.5 Å³", "elastic_dipole_eV": {"PBEsol": [-0.1, -0.1, -0.1, 0.0, 0.0, 0.0], "r²SCAN": [0.3, 0.3, 0.3, 0.0, 0.0, 0.0], "RPBE": [-0.5, -0.5, -0.5, 0.0, 0.0, 0.0]}, "relaxation_volume_Å3": {"PBEsol": -0.1, "r²SCAN": 0.4, "RPBE": -1.1}, "slopes_of_the_formation_energy": {"meV_per_%_of_biaxial_strain": {"(1 1 1)": {"PBEsol": 1, "r²SCAN": -3, "RPBE": 6}}, "meV_per_%_of_strain_under_uniaxial_stress": {"[1 0 0]": {"PBEsol": 0, "r²SCAN": 0, "RPBE": 1}}}, "agreement_of_the_methods": "Each of the defect's volumes and slopes has 3 methods. Of the 1 that aren't close to zero, they differ on the sign of 1 (the volume of the defect), and their range is a median 142% of the largest size.", "series_in_PBEsol": {"hydrostatic_pressure": {"volume_change_%": [-1.5, 0.0, 1.5], "pressure_GPa": [1.87, 0.0, -1.7], "defect": {"change_in_formation_energy_meV": [-1, 0, 1], "mean_distance_from_Ti_to_its_12_nearest_Ag_Å": [2.839, 2.853, 2.867]}}, "biaxial_strain_on_(1 1 1)": {"strain_%": [-2.0, -1.0, 0.0, 1.0, 2.0], "stress_GPa": [-4.72, -2.18, 0.0, 1.84, 3.35], "volume_change_per_unit_strain": 1.12, "defect": {"change_in_formation_energy_meV": [0, 2, 0, 5, 14], "mean_distance_from_Ti_to_its_12_nearest_Ag_Å": [2.832, 2.842, 2.853, 2.864, 2.874]}}, "uniaxial_stress_along_[1 0 0]": {"strain_%": [-1.0, 0.0, 1.0], "stress_GPa": [-0.51, 0.0, 0.56], "volume_change_per_unit_strain": 0.15, "defect": {"change_in_formation_energy_meV": [-1, 0, -1], "mean_distance_from_Ti_to_its_12_nearest_Ag_Å": [2.852, 2.853, 2.854]}}}, "run_times": ["PBEsol relaxation, in the DFT code (108 atoms): 106 s on 16 vCPUs (Intel Xeon).", "PBEsol relaxation and search for lower states of the perfect supercell, in the DFT code (108 atoms): 148 s on 16 vCPUs (AMD EPYC).", "PBEsol relaxation and search for lower states, in the DFT code (108 atoms): 810 s on 16 vCPUs (Intel Xeon).", "PBEsol relaxations and searches for lower states under strain of the perfect supercell, in the DFT code, 2 runs (108 atoms): 435 to 941 s each on 16 vCPUs (AMD EPYC).", "PBEsol relaxations and searches for lower states under strain, in the DFT code, 3 runs (108 atoms): 417 to 1,087 s each on 32 vCPUs (AMD EPYC, Intel Xeon).", "PBEsol relaxations and searches for lower states under strain of the perfect supercell, in the DFT code, in which at least one calculation stopped for want of memory (108 atoms): 2,046 s on 16 vCPUs (AMD EPYC).", "PBEsol relaxations and searches for lower states under strain of the perfect supercell, in the DFT code (108 atoms): 1,536 s on 32 vCPUs (Intel Xeon).", "r²SCAN relaxation and search for lower states of the perfect supercell, in the DFT code (108 atoms): 431 s on 16 vCPUs (AMD EPYC).", "r²SCAN relaxation and search for lower states, in the DFT code (108 atoms): 290 s on 32 vCPUs (Intel Xeon).", "RPBE relaxation and search for lower states of the perfect supercell, in the DFT code (108 atoms): 187 s on 16 vCPUs (AMD EPYC).", "RPBE relaxation and search for lower states, in the DFT code (108 atoms): 229 s on 32 vCPUs (Intel Xeon)."]}